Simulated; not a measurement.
{"formula": "BaRhNbO6", "space_group": "C2", "property": "orbital make-up of the electronic states", "method": {"name": "r²SCAN, with Löwdin's projections of the states", "program": "our DFT code", "known_error": "In our tests on 61 crystals, our DFT code and VASP agreed within 0.05 eV on a centre and 1 point on a share nine times in ten, but another choice of orbitals often changes a share by 10 to 60% of itself, and typically moves a centre by 0.1 eV, or by 0.3 for an early metal's d and 0.7 for a metal's p."}, "notes": ["Our DFT code projects the states on free atoms' orbitals, made orthogonal by Löwdin's method, and our own script averages over energy, so counts and shares are approximate.", "A shell's centre is the mean energy of the middle 80% of its filled states, over all its element's atoms, and its marks are the means around their 10% and 90% points. Its count includes its share of the bonds, so a formally empty shell has one too.", "What a shell has below the lowest energy that is counted, as in the 2s bands of N, O and F, is left out, so its count can be short.", "Energies are from the valence-band top, and states are counted down to −12 eV, or −17 for Ba 5p. A shell may have gaps between its marks, so its centre is a mean and needn't be a level. Weight in a distant band can pull a mark far out, and the centre too.", "The shares of the highest filled and the lowest empty state are means over any states that are degenerate with them. Those within 0.3 eV can differ, since a flatter band nearby can outweigh that state.", "The rest of the states lies in shells that aren't named, such as most elements' outer s, or in no orbital, as between the atoms. Most metals' empty p shells aren't projected on, so their neighbours' counts and shares take in part of that weight.", "The empty d shell of Ba is projected on for the shares, and not for the counts.", "The d shell of Ba is wide enough to take in part of the neighbours' states, so its weight in the filled states can be too high.", "These states are calculated without spin–orbit coupling, which would split Ba 5p.", "The remaining notes are on the crystal's structure and ground state.", "r²SCAN can choose the wrong magnetic order, or give one to a crystal that really has none."], "caution": "The crystal's structure or ground state is in some doubt; see the notes after the results.", "values": {"filled_shells": {"Ba 5p": {"electrons_per_atom": 5.9, "centre_eV": -10.67, "lower_mark_eV": -10.8, "upper_mark_eV": -9.6}, "Rh 4d": {"electrons_per_atom": 6.7, "centre_eV": -4.01, "lower_mark_eV": -6.0, "upper_mark_eV": -0.3}, "Nb 4d": {"electrons_per_atom": 2.5, "centre_eV": -4.04, "lower_mark_eV": -5.8, "upper_mark_eV": -1.7}, "O 2p": {"electrons_per_atom": 4.9, "centre_eV": -2.85, "lower_mark_eV": -5.4, "upper_mark_eV": -1.0}}, "shares_within_0.3_eV_of_the_valence_band_top_percent": {"O 2p": 48, "Rh 4d": 46, "Nb 4d": 3, "Ba 5d": 1, "the rest": 2}, "shares_within_0.3_eV_of_the_conduction_band_bottom_percent": {"Rh 4d": 50, "O 2p": 43, "Nb 4d": 3, "Ba 5d": 2, "the rest": 3}, "shares_of_the_highest_filled_state_percent": {"Rh 4d": 48, "O 2p": 46, "Nb 4d": 2, "Ba 5d": 1, "the rest": 2}, "shares_of_the_lowest_empty_state_percent": {"Rh 4d": 51, "O 2p": 41, "Nb 4d": 4, "Ba 5d": 2, "the rest": 3}}, "structure": {"cell": {"a": 12.403, "b": 9.027, "c": 5.328, "beta": 113.88}, "sites": [["Ba", "2a", 0, 0, 0], ["Ba", "2b", 0, 0.4251, 0.5], ["Rh", "4c", 0.2489, 0.2939, 0.2692], ["Nb", "4c", 0.2287, 0.6355, 0.2048], ["O", "4c", 0.1481, 0.4686, 0.2671], ["O", "4c", 0.1487, 0.2479, 0.8899], ["O", "4c", 0.1521, 0.6436, 0.8061], ["O", "4c", 0.1534, 0.7896, 0.3122], ["O", "4c", 0.154, 0.1698, 0.3922], ["O", "4c", 0.1611, 0.9494, 0.778]], "relaxed_in": "r²SCAN", "starting_structure": "a calculated one from the Alexandria database"}, "ground_state": {"method": "r²SCAN", "program": "our DFT code", "energy_above_hull_meV_per_atom": 109, "magnetic_order": "antiferromagnetic", "kind_of_order_is_decided_in_this_method": false}, "notes_on_the_results": {"notes": ["The highest energy at which Ba 5p holds most of the states is −10.49 eV, and the next band begins 4.25 eV above that.", "The remaining notes are on the crystal's structure and ground state.", "The crystal's relaxation began in space group P312 with 9 atoms in the primitive cell, and didn't keep that symmetry.", "The pattern of the opposed spins is in doubt, since the order that was lowest in rougher runs seems to lack a change of structure by which the ground state gained.", "Against the structure on which the magnetic orders were first compared, the lowest one's relaxation strains the crystal by up to 1.6% and shifts atoms by up to 0.34 Å.", "Without a U, the gap in r²SCAN of a compound with moments on an open d shell can be several times too narrow.", "The ground state leaves out spin–orbit coupling, which is strong on Rh, and can change or remove the moments, and with them the order and any gap."]}, "run_times": {"this_property": ["Our DFT code, r²SCAN single point with density of states, 2 runs (36 atoms, 72 k-points, 352-point k-mesh for the density of states, spin-polarised): 8.3 to 13 min each on 16 vCPUs (AMD EPYC).", "Of these, the runs added for the analysis of the shells (methods run: r²SCAN) used 3.4 vCPU-hours.", "Of these, the runs added for the analysis of the band edges (methods run: r²SCAN) used 2.2 vCPU-hours.", "A calculation may also rest on runs that weren't added for it."]}}